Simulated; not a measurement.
{"formula": "Mn4Co8GeSi3", "space_group": "R-3m", "property": "orbital make-up of the electronic states", "method": {"name": "r²SCAN, with Löwdin's projections of the states", "program": "our DFT code", "known_error": "In our tests on 61 crystals, our DFT code and VASP agreed within 0.05 eV on a centre and 1 point on a share nine times in ten, but another choice of orbitals often changes a share by 10 to 60% of itself, and typically moves a centre by 0.1 eV, or by 0.3 for an early metal's d and 0.7 for a metal's p."}, "notes": ["Our DFT code projects the states on free atoms' orbitals, made orthogonal by Löwdin's method, and our own script averages over energy, so counts and shares are approximate.", "A shell's centre is the mean energy of the middle 80% of its filled states, over all its element's atoms, and its marks are the means around their 10% and 90% points. Its count includes its share of the bonds, so a formally empty shell has one too.", "Energies are from the Fermi level, and states are counted down to −12 eV, or −17 for Ge 4s, Ge 4p and Si 3p. A shell may have gaps between its marks, so its centre is a mean and needn't be a level. Weight in a distant band can pull a mark far out, and the centre too.", "Densities of states are of both spins, and are converged to about 5%, except beside narrow peaks and in dips. Those at the Fermi level are averaged over about 0.1 eV, so beside a steep edge they take in its tail.", "The rest of the states lies in shells that aren't named, such as most elements' outer s, or in no orbital, as between the atoms. Most metals' empty p shells aren't projected on, so their neighbours' counts and shares take in part of that weight.", "The remaining notes are on the crystal's structure and ground state.", "r²SCAN puts the magnetic metals Cr, Fe and Co too low in energy beside many of their compounds, so one that has been made can seem unstable, most of all where that element is among its competing phases.", "r²SCAN can give a metal moments that are too large, or that the real one lacks, and can choose the wrong order."], "values": {"filled_shells": {"Mn 3d": {"electrons_per_atom": 5.8, "centre_eV": -2.47, "lower_mark_eV": -4.9, "upper_mark_eV": -0.9}, "Co 3d": {"electrons_per_atom": 8.0, "centre_eV": -2.15, "lower_mark_eV": -4.4, "upper_mark_eV": -0.9}, "Ge 4s": {"electrons_per_atom": 1.4, "centre_eV": -10.19, "lower_mark_eV": -11.6, "upper_mark_eV": -5.4}, "Ge 4p": {"electrons_per_atom": 3.3, "centre_eV": -4.76, "lower_mark_eV": -6.8, "upper_mark_eV": -1.9}, "Si 3p": {"electrons_per_atom": 3.2, "centre_eV": -4.74, "lower_mark_eV": -6.8, "upper_mark_eV": -1.9}}, "states_at_the_fermi_level_per_eV_per_atom": 0.27, "mean_states_per_eV_per_atom_in_ranges_from_the_fermi_level": {"−1.5 to 0 eV": 1.35, "−0.3 to 0 eV": 0.35, "0 to 0.3 eV": 0.24, "0 to 1.5 eV": 0.22}, "shares_at_the_fermi_level_percent": {"Co 3d": 46, "Mn 3d": 29, "Si 3p": 11, "Ge 4p": 4, "the rest": 10}, "states_at_the_fermi_level_per_eV_per_atom_of_its_element": {"Mn 3d": 0.32, "Co 3d": 0.25, "Ge 4s": 0.021, "Ge 4p": 0.15, "Si 3p": 0.15}}, "structure": {"cell": {"a": 3.966, "c": 38.876}, "sites": [["Mn", "6c", 0, 0, 0.1254], ["Mn", "6c", 0, 0, 0.3757], ["Co", "6c", 0, 0, 0.0638], ["Co", "6c", 0, 0, 0.1874], ["Co", "6c", 0, 0, 0.3116], ["Co", "6c", 0, 0, 0.438], ["Ge", "3a", 0, 0, 0], ["Si", "3b", 0, 0, 0.5], ["Si", "6c", 0, 0, 0.2495]], "relaxed_in": "r²SCAN", "starting_structure": "a guess, made by putting other elements into another crystal's structure, and relaxing or resizing it with learned potentials"}, "ground_state": {"method": "r²SCAN", "program": "our DFT code", "energy_above_hull_meV_per_atom": 1, "magnetic_order": "ferromagnetic"}, "notes_on_the_results": {"notes": ["Within 1.5 eV of the Fermi level the density of states, per eV and atom and averaged over about 0.1 eV, is highest (3.26) at −1.35 eV. It stays above half of that from −1.93 to −0.93 eV, which reaches beyond those 1.5 eV. Within 1.5 eV of the Fermi level it is lowest (0.16) at +1.20 eV."]}, "run_times": {"this_property": ["Our DFT code, r²SCAN single point with density of states (16 atoms, 10×10×10 k-mesh, 19×19×19 k-mesh for the density of states, spin-polarised): 3.4 min on 16 vCPUs (AMD EPYC)."]}}